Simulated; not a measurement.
{"formula": "LaZrSn", "space_group": "I4/mmm", "property": "electric field gradients and quadrupole couplings", "method": {"name": "r²SCAN", "program": "dft", "known_error": "In our tests on 74 crystals, none a known magnet or with a U, 83 quadrupole couplings lay typically 10% from the measured ones, but small ones can be far off, and in four salts with nearly degenerate d orbitals Fe's Mössbauer splittings were mostly 1.6 to 3 times too large."}, "notes": ["The gradients are for atoms at rest. Vzz is the tensor's principal value of largest size. A coupling is the size of eQVzz/h, for the isotope's tabulated quadrupole moment Q (Stone, IAEA, INDC(NDS)-0833, 2021).", "Spin–orbit coupling is left out, which can move the gradients at and beside Sn. In our tests it moved some heavy elements' by next to nothing, and Bi's in Bi₂Se₃ by over half.", "The gradients are those of the magnetic state, whose order, uneven filling of the orbitals or slight distortion can give a site a gradient or an asymmetry that the structure's symmetry forbids. Where it makes a site's atoms differ, the largest is given. An NQR line leaves out the hyperfine field of that order, which would split it.", "The remaining notes are on the crystal's structure and ground state.", "r²SCAN can give a metal moments that are too large, or that the real one lacks, and can choose the wrong order."], "caution": "Some of these results are doubtful; see the notes after them.", "structure": {"cell": {"a": 4.497, "c": 17.444}, "sites": [["La", "4e", 0, 0, 0.1766], ["Zr", "4c", 0, 0.5, 0], ["Sn", "4e", 0, 0, 0.3784]], "relaxed_in": "r²SCAN", "starting_structure": "a calculated one from the Alexandria database"}, "values": {"sites": {"La": {"Vzz_1e21_V_per_m2": -1.32, "asymmetry": 0.0, "Vzz_axis": "along c (towards a neighbouring Sn)", "isotope": "139La", "quadrupole_coupling_size_MHz": 6.57, "highest_NQR_line_MHz": 1.41}, "Zr": {"Vzz_1e21_V_per_m2": 2.14, "asymmetry": 0.16, "isotope": "91Zr", "quadrupole_coupling_size_MHz": 9.12, "highest_NQR_line_MHz": 2.72}, "Sn": {"Vzz_1e21_V_per_m2": -1.09, "asymmetry": 0.0}}}, "ground_state": {"method": "r²SCAN", "program": "dft", "energy_above_hull_meV_per_atom": 12, "magnetic_order": "ferromagnetic"}, "notes_on_the_results": {"notes": ["At Zr and Sn, a coarser mesh of k-points may change the gradient by up to a quarter, or by 0.04 × 10²¹ V/m² where it is small."]}, "run_times": {"this_property": ["r²SCAN single point with electric field gradients, 2 runs (6 atoms, spin-polarised): 32 s (1,125 k-points) and 45 s (2,352 k-points) on 16 vCPUs (AMD EPYC)."]}}